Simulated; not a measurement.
{"reaction": "TeH(SMe) → TeH + SMe", "what": "Loss of SMe from hydrido(methanethiolato)tellurium as a radical, in the gas", "ligands": {"SMe": "methanethiolato"}, "about": "Each species is calculated as one uncharged molecule in vacuum, in its lowest form found, whatever its form in a real solid, liquid or vapour. Molecules are chosen to fill series, and some have never been made.", "series": ["Loss of SMe from MH(SMe) as a radical, in the gas", "Loss of X from TeHX as a radical, in the gas", "Loss of SMe from Te(SMe)Z as a radical, in the gas"], "method": {"program": "The DFT code, in Gaussian basis sets, with all electrons and scalar relativity (X2C).", "structures": "Shapes, conformers and spins were searched with the learned potential OrbMol-v2. The lowest few of each spin were then relaxed in PBE0-D3(BJ), which also gave the harmonic vibrations. That used x2c-TZVPPall on C and H, and the energies' basis on other atoms.", "energies": "Single points on those structures, each with a search for lower electronic states, in x2c-TZVPPall (quadruple zeta from K on) with added diffuse functions, and with no counterpoise correction. Open shells are unrestricted, and so is a singlet where that lowers it. Each species has the spin that is lowest in ωB97M-V, which is the main method. ωB97M(2) is a double hybrid.", "CCSD(T)": "On restricted Hartree–Fock orbitals, in x2c-TZVPPall, plus MP2's change on going to x2c-QZVPPall with added diffuse functions. Hf to Hg instead have cc-pwCVTZ-PP and cc-pwCVQZ-PP, with core potentials. The valence is correlated, with any shells just under it, and the rest is frozen. It isn't extrapolated to a complete basis.", "thermal_terms": "An ideal gas at 1 bar, of rigid rotors with PBE0-D3(BJ)'s unscaled harmonic vibrations. The entropy of modes under about 100 cm⁻¹ is damped by Grimme's formula. Only one conformer counts, so entropies and free energies of floppy molecules are rough. All the methods share these terms, and the spin–orbit shift.", "charges_and_bond_orders": "Intrinsic charges and spin populations come from the DFT code's own form of intrinsic atomic orbitals, and bond orders are Wiberg–Mayer indices in similar orbitals.", "spin_orbit_coupling": "Its shift is that of self-consistent two-component PBE0, in a triple-zeta basis with spin–orbit core potentials on heavy atoms. A light degenerate radical has its first-order lowering instead, and a free F, Cl or Br atom has its hydride's shift plus that lowering (an atom's from the DFT code's built-in PBE atom)."}, "check_against_measurements": "This reaction counts as unchecked, as the check had too few cases like it. On 36 measured main-group bond enthalpies (nearly all to H, halogens or alkyls, and none of them to Ga or In), ωB97M-V is off by a mean of 10 kJ/mol (3.1%), and passes the marks that were set beforehand.", "check_of_the_search": "Of 139 random reactions that were searched again, with 2.5 times the effort and other random starts, 0 of 263 species and 2 of 32 saddles came out over 4 kJ/mol lower. The largest fall in a barrier was 41 kJ/mol (13%). The reaction enthalpies moved by a mean of 0.1 kJ/mol (0.04%). That leaves out 1 whose repeat hadn't ended.", "doubts": ["TeH has a degenerate ground state, whose spin–orbit lowering (about 22 kJ/mol to first order) is treated only roughly, and may be missed in part or wholly. Every method shares that error."], "products_less_reactants": {"enthalpy_at_298_K_kJ_per_mol": {"ωB97M-V": 197.0, "PBE0-D3(BJ)": 204.8, "r²SCAN-D4": 197.6, "ωB97M(2)": 204.4, "CCSD(T)": 199.8}, "agreement": "The 5 values agree on its sign. They span 8 kJ/mol, or 4% of ωB97M-V's.", "its_parts_kJ_per_mol": {"ωB97M-V electronic energy": 232.7, "spin–orbit shift": -26.2, "PBE0-D3(BJ) zero-point energy": -13.4, "heating to 298 K": 4.0}, "PBE0-D3(BJ)_entropy_at_298_K_J_per_mol_K": 133, "ωB97M-V_Gibbs_energy_at_1_bar_kJ_per_mol": {"298 K": 157, "500 K": 130, "700 K": 103}, "D3(BJ)_dispersion's_part_of_PBE0's_value_kJ_per_mol": 8.2}, "the_broken_bond_in_PBE0-D3(BJ)": {"ligand": "SMe", "distances_Å": {"Te–S": 2.366}, "bond_order": 1.01, "relaxed_force_constant_N_per_m": 209, "ligand's_intrinsic_charge_e": -0.13, "ligand's_Bader_charge_e": -0.25, "electronic_energy_to_part_the_unrelaxed_fragments_kJ_per_mol": 241, "their_relaxation_afterwards_kJ_per_mol": {"the rest": 0, "the ligand": -1}}, "ceilings_on_the_rate": {"method": "A rough ceiling, as no path was searched: the equilibrium constant, times the rate at which the two products would rejoin if every collision of hard spheres 5 Å across did so, and at most kT/h. A barrier to rejoining, a change of spin or the need to line up makes the real rate lower, perhaps by powers of ten. It's the forward rate alone, in the high-pressure limit, so a small molecule at a reactor's pressure can be far slower, and a surface far faster. The rates aren't checked against measurements, and an error of 10 kJ/mol changes one 8-fold at 300 °C. The methods share their entropies, whose error can be tenfold too, and isn't in the spread.", "200 °C": {"log10_of_the_rate_per_s": {"ωB97M-V": -5.0, "PBE0-D3(BJ)": -5.8, "r²SCAN-D4": -5.0, "ωB97M(2)": -5.8, "CCSD(T)": -5.3}, "spread_across_methods_in_powers_of_ten": 0.9, "in_ωB97M-V": {"set_by": "the products' parting", "ΔH_kJ_per_mol": 197, "log10_of_the_prefactor_of_exp(−ΔH/RT)_per_s": 16.8}}, "300 °C": {"log10_of_the_rate_per_s": {"ωB97M-V": -1.2, "PBE0-D3(BJ)": -1.9, "r²SCAN-D4": -1.3, "ωB97M(2)": -1.9, "CCSD(T)": -1.5}, "spread_across_methods_in_powers_of_ten": 0.7, "in_ωB97M-V": {"set_by": "the products' parting", "ΔH_kJ_per_mol": 196, "log10_of_the_prefactor_of_exp(−ΔH/RT)_per_s": 16.7}}, "400 °C": {"log10_of_the_rate_per_s": {"ωB97M-V": 1.4, "PBE0-D3(BJ)": 0.8, "r²SCAN-D4": 1.4, "ωB97M(2)": 0.9, "CCSD(T)": 1.2}, "spread_across_methods_in_powers_of_ten": 0.6, "in_ωB97M-V": {"set_by": "the products' parting", "ΔH_kJ_per_mol": 196, "log10_of_the_prefactor_of_exp(−ΔH/RT)_per_s": 16.6}}}, "species": [{"species": "TeH(SMe)", "name": "hydrido(methanethiolato)tellurium", "formula": "CH4STe", "spin": "singlet", "starts_relaxed": {"by the learned potential": 32, "by DFT, until clearly higher": 3}, "in_PBE0-D3(BJ)": {"bonds_to_the_centre": [{"ligand": "H", "count": 1, "distances_Å": {"Te–H": 1.667}, "bond_order": 0.96, "relaxed_force_constant_N_per_m": 258, "ligand's_intrinsic_charge_e": -0.03}, {"ligand": "SMe", "count": 1, "distances_Å": {"Te–S": 2.366}, "bond_order": 1.01, "relaxed_force_constant_N_per_m": 209, "ligand's_intrinsic_charge_e": -0.13}], "angles_degrees": {"H–Te–S": [96]}, "centre's_charge_e": {"intrinsic": 0.15, "Bader": 0.47}, "dipole_moment_D": 1.47, "highest_filled_level_eV": -6.56, "orbital_gap_eV": 5.02, "zero_point_energy_kJ_per_mol": 119.6, "entropy_at_298_K_J_per_mol_K": 324, "strongest_harmonic_infrared_bands_[cm⁻¹,km/mol]": [[651, 11], [970, 13], [1452, 11], [2099, 56], [3056, 16]], "atoms_Å": "Te 0.000 0.000 0.000; H -1.185 -0.802 0.854; C -0.492 -1.773 -2.735; S -1.042 -0.163 -2.118; H -0.889 -2.582 -2.125; H 0.594 -1.828 -2.772; H -0.892 -1.856 -3.747"}}, {"species": "TeH", "name": "tellurium monohydride", "formula": "HTe", "spin": "doublet", "⟨S²⟩_in_ωB97M-V": 0.753, "starts_relaxed": {"by the learned potential": 8, "by DFT, until clearly higher": 1}, "in_PBE0-D3(BJ)": {"bonds_to_the_centre": [{"ligand": "H", "count": 1, "distances_Å": {"Te–H": 1.659}, "bond_order": 1.0, "relaxed_force_constant_N_per_m": 273, "ligand's_intrinsic_charge_e": 0.0}], "centre's_charge_e": {"intrinsic": 0.0, "Bader": 0.21}, "centre's_intrinsic_spin_population": 1.03, "dipole_moment_D": 0.15, "highest_filled_level_eV": -6.45, "orbital_gap_eV": 2.22, "zero_point_energy_kJ_per_mol": 12.9, "entropy_at_298_K_J_per_mol_K": 213, "strongest_harmonic_infrared_bands_[cm⁻¹,km/mol]": [[2153, 36]], "atoms_Å": "Te 0.000 0.000 0.000; H -0.089 0.366 1.616"}}, {"species": "SMe", "name": "methanethiyl radical", "formula": "CH3S", "smiles": "C[S]", "spin": "doublet", "⟨S²⟩_in_ωB97M-V": 0.753}], "run_times": ["search over shapes, conformers and spins, with the learned potential OrbMol-v2, 3 runs (2 to 7 atoms): 10 to 32 s each on 4 vCPUs (AMD EPYC, Intel Xeon).", "PBE0-D3(BJ) relaxations and vibrations, in the DFT code, 3 runs (2 to 7 atoms): 12 to 161 s each on 4 vCPUs (AMD EPYC).", "single points in four functionals, with PBE0's charges and bond orders, in the DFT code, 3 runs (2 to 7 atoms): 10 to 86 s each on 4 vCPUs (AMD EPYC).", "PBE0 single points without and with spin–orbit coupling, in the DFT code, 3 runs (2 to 7 atoms): 4 to 11 s each on 4 vCPUs (AMD EPYC).", "CCSD(T) in a triple-zeta basis, and MP2 in a quadruple-zeta one, in the DFT code (7 atoms): 19 s on 8 vCPUs (AMD EPYC).", "CCSD(T) in a triple-zeta basis, and MP2 in a quadruple-zeta one, in the DFT code, 2 runs (2 to 5 atoms): 5 to 15 s each on 4 vCPUs (AMD EPYC).", "PBE0-D3(BJ) single points of the two unrelaxed fragments, in the DFT code (2 atoms): 8 s on 4 vCPUs (AMD EPYC)."]}